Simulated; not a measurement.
{"material": "amorphous SiO₂/largely crystalline HfO₂ with an oxide layer of 75% Lu and 25% Ga", "family": "dipole layers between amorphous silica and largely crystalline hafnia", "design": {"dopant": "Ga", "codopant": "Lu", "share": 75}, "added_cations_1e14_per_cm2": {"Ga": 1.81, "Lu": 5.44}, "method": "Learned potentials made this structure. NEP89 quenched the two films, and PET-MAD relaxed them, and then, with every mass set to 25 u, melted the middle of the stack at 5000 K, held it at 3200 K for 4.5 ps, cooled it to 1400 K in 9 ps and then to 100 K, and relaxed it. r²SCAN at 500 eV (PAW, Γ point, dipole correction) then relaxed it for up to 12 steps, towards 0.12 eV/Å. Atoms tagged 0 stayed where the potentials put them, and those tagged 2 moved as one body. The undoped stacks' and crystalline oxides' values were calculated beforehand in the DFT code, with the same PAW files. A threshold shift is the vacuum step of a blank, which is the same stack with a layer of HfO₂, less this stack's.", "check_against_measurements": "This method missed its check: for six elements, differences between mean shifts were 0.32 V off, where 0.25 was allowed and predicting no change gives 0.44. That supports a large change's direction, and not its size. The other quantities are unchecked. No measured shift was compared for Ga. No measured shift was compared for Lu.", "limits": "There is no silicon channel, gate metal or fixed charge, and the layer was put at the interface by hand. The potentials have no explicit long-range electrostatics. PET-MAD's energies favour large dipoles more than r²SCAN's do, so it probably exaggerates differences between layers. The slab's free faces can set its gap. The melt's height is fixed by an assumed volume for each oxide, which the added thickness mostly repeats.", "note": "This is one small glass. Its step scatters from glass to glass by 0.6 to 1.2 V, depending on the layer, so only the mean of many is a prediction. A state's shares are as the DFT code divides it among the atoms, and another division would give other shares.", "zero_of_the_shifts": "The blank only adds HfO₂ to HfO₂, which should shift nothing, yet its vacuum step lies 0.26 ± 0.05 V from that of the stack with no layer, for an unknown cause. So the zero of these shifts is unsure by about that much, and those from the blank were mostly more negative than the measured ones. This layer's mean shift is negative from the blank and positive from the stack with no layer, so the calculation doesn't show which way it moves a threshold.", "threshold_shift_of_all_cells_V": {"mean": -0.138, "standard_error": 0.07, "cells": 128, "mean_from_the_stack_with_no_layer": 0.127}, "r2SCAN": {"vacuum_step_hafnia_less_silica_eV": -3.063, "slab_gap_eV": 2.786, "highest_filled_state_shares": {"Si": 0.04, "O": 0.9, "Hf": 0.0, "Lu": 0.07, "Ga": 0.0}, "lowest_empty_state_shares": {"Si": 0.0, "O": 0.46, "Hf": 0.53, "Lu": 0.0, "Ga": 0.01}, "threshold_shift_V": 1.222, "largest_force_left_eV_per_angstrom": 0.108, "dopants": {"Ga": {"effective_coordination_number": 4.3, "oxygen_bond_angstrom": 1.891, "share_of_its_oxygens_on_Si": 0.22, "share_of_its_oxygens_on_Hf": 0.89}, "Lu": {"effective_coordination_number": 4.87, "oxygen_bond_angstrom": 2.184, "share_of_its_oxygens_on_Si": 0.54, "share_of_its_oxygens_on_Hf": 0.57}}, "Si_O_Si_bridges": 40, "oxygens_on_one_Si": 16, "O_O_bonds": 0}, "structure_from_the_learned_potentials": {"cell_angstrom": [10.5, 10.5, 29.0], "elements": "Si O O O O Si Si O O O Si O Si O O Si Si O Si Si O O O O O O O Si O O Si O O O O O O O Si O Si Si O O Si O Si O O O O Si O O O O Si O O O Si O O Si O O Si O O Si Si Si O O O O Hf O O Hf Hf O O O O O Hf O O O O O Hf O O O Hf O O O O O O Hf O O Hf Hf Hf O O O O O Hf O O Hf Hf Hf O O Hf O O Hf O O O O Hf Hf O O Hf O Hf O Hf Hf O Hf Hf O O Lu O Lu Lu Lu Ga O Lu O O O Ga O O O O O O Lu", "tags": "11111010010010001101010101001101001111001001101010010010000111100101101111211121121112111212112221221111212212122111111222222121212211222212222211111111111111111111", "positions_angstrom": [[8.642, 2.051, 13.009], [8.72, 6.111, 14.16], [1.685, 8.477, 11.499], [6.473, 6.76, 12.702], [8.05, 3.324, 13.785], [1.683, 9.349, 5.942], [9.208, 6.796, 9.626], [3.358, 4.165, 8.538], [4.925, 0.256, 5.699], [8.456, 8.03, 10.307], [9.61, 0.079, 6.126], [5.833, 0.377, 8.166], [0.76, 3.086, 13.571], [0.012, 7.313, 8.818], [5.95, 8.423, 5.37], [5.747, 9.278, 8.436], [7.739, 1.695, 9.931], [10.228, 1.864, 13.392], [7.364, 8.308, 6.214], [4.82, 2.545, 10.866], [2.105, 6.207, 7.785], [0.461, 3.965, 12.263], [8.967, 1.576, 5.948], [3.452, 9.963, 20.066], [4.511, 8.769, 7.491], [5.528, 8.834, 9.947], [7.072, 8.589, 7.797], [4.584, 9.181, 5.896], [8.043, 0.103, 9.841], [1.863, 0.346, 12.38], [1.116, 0.447, 8.247], [4.6, 1.763, 12.279], [8.209, 4.13, 6.638], [3.106, 8.949, 5.219], [7.267, 9.511, 12.033], [3.906, 7.386, 15.69], [6.23, 2.209, 10.137], [0.352, 3.839, 15.012], [8.014, 2.541, 6.87], [8.266, 6.064, 8.539], [7.221, 9.867, 13.59], [0.682, 6.831, 7.413], [0.907, 7.991, 6.335], [9.914, 9.826, 11.611], [5.045, 6.315, 15.922], [1.533, 2.036, 8.232], [8.465, 9.504, 10.929], [8.243, 2.182, 8.442], [1.552, 5.188, 10.255], [2.145, 10.183, 7.254], [6.48, 2.259, 6.462], [1.05, 9.97, 11.323], [10.131, 0.107, 7.684], [10.202, 5.732, 6.757], [4.77, 4.087, 11.394], [7.892, 6.78, 6.045], [8.597, 5.654, 6.989], [3.987, 2.076, 7.272], [8.492, 9.428, 5.806], [9.613, 5.791, 10.835], [0.53, 5.359, 11.477], [3.813, 6.395, 9.739], [8.467, 2.105, 11.373], [5.31, 1.259, 6.903], [0.48, 10.253, 5.248], [3.618, 2.031, 9.893], [3.064, 2.584, 8.47], [1.196, 10.428, 9.774], [6.556, 6.75, 15.402], [2.675, 5.5, 9.105], [2.077, 7.561, 12.783], [7.377, 6.99, 13.941], [3.151, 2.45, 16.78], [7.617, 7.118, 19.357], [1.944, 9.388, 21.968], [4.852, 4.101, 18.186], [10.435, 10.443, 17.725], [1.866, 9.663, 18.034], [8.942, 9.388, 21.966], [5.351, 3.345, 19.994], [2.252, 8.362, 16.337], [3.694, 9.062, 23.78], [7.241, 3.516, 16.867], [2.029, 4.609, 18.083], [0.12, 7.438, 19.34], [1.939, 1.415, 21.766], [1.226, 2.952, 16.758], [9.882, 3.996, 17.561], [3.355, 10.081, 15.765], [5.443, 4.136, 21.966], [1.657, 8.222, 14.247], [8.944, 4.14, 21.969], [7.358, 7.41, 17.492], [6.595, 1.999, 19.175], [3.692, 1.369, 23.72], [0.192, 6.621, 23.731], [3.694, 0.001, 22.25], [0.336, 4.793, 20.065], [7.193, 6.62, 23.726], [1.944, 4.14, 21.965], [2.809, 7.293, 18.487], [7.212, 4.351, 19.955], [0.194, 9.089, 16.257], [7.122, 0.168, 18.39], [0.196, 3.81, 23.779], [8.805, 1.276, 18.16], [5.442, 7.916, 23.356], [0.192, 0.003, 22.251], [8.19, 3.243, 18.591], [7.192, 3.81, 23.781], [0.422, 1.26, 16.342], [0.192, 9.064, 23.779], [8.94, 1.416, 21.769], [3.644, 4.916, 20.196], [5.159, 2.936, 16.504], [4.919, 2.225, 14.725], [4.762, 4.808, 15.395], [0.277, 5.851, 18.124], [1.957, 8.647, 19.841], [8.942, 7.916, 23.357], [8.944, 6.667, 21.772], [3.694, 6.62, 23.728], [5.442, 2.664, 23.356], [5.44, 1.415, 21.77], [0.192, 1.37, 23.722], [1.935, 3.515, 19.874], [7.191, 9.061, 23.78], [5.416, 6.436, 17.534], [5.44, 6.663, 21.772], [7.986, 0.749, 13.783], [8.943, 2.665, 23.355], [1.942, 7.917, 23.36], [9.014, 6.429, 16.873], [1.249, 2.002, 18.697], [0.193, 5.255, 22.257], [5.444, 9.386, 21.964], [3.694, 5.254, 22.255], [7.194, 1.369, 23.727], [8.941, 8.413, 20.053], [7.193, 5.252, 22.254], [1.942, 6.667, 21.775], [1.943, 2.665, 23.352], [7.194, 0.003, 22.253], [3.693, 3.811, 23.78], [8.011, 8.536, 14.277], [10.213, 7.481, 14.972], [5.365, 0.93, 17.253], [8.736, 4.356, 15.43], [3.257, 0.847, 18.359], [5.021, 7.195, 11.124], [3.798, 5.698, 18.487], [3.639, 2.306, 19.841], [3.388, 0.784, 13.685], [0.914, 6.38, 12.716], [3.569, 7.048, 12.682], [5.711, 9.917, 14.204], [5.171, 10.002, 15.952], [6.347, 9.151, 17.099], [7.35, 9.911, 20.157], [0.164, 9.864, 20.032], [8.697, 9.155, 18.075], [1.103, 6.608, 16.418], [2.349, 2.786, 13.779], [4.296, 3.768, 13.398]]}, "structure_after_r2SCAN": {"cell_angstrom": [10.5, 10.5, 29.0], "elements": "Si O O O O Si Si O O O Si O Si O O Si Si O Si Si O O O O O O O Si O O Si O O O O O O O Si O Si Si O O Si O Si O O O O Si O O O O Si O O O Si O O Si O O Si O O Si Si Si O O O O Hf O O Hf Hf O O O O O Hf O O O O O Hf O O O Hf O O O O O O Hf O O Hf Hf Hf O O O O O Hf O O Hf Hf Hf O O Hf O O Hf O O O O Hf Hf O O Hf O Hf O Hf Hf O Hf Hf O O Lu O Lu Lu Lu Ga O Lu O O O Ga O O O O O O Lu", "tags": "11111010010010001101010101001101001111001001101010010010000111100101101111211121121112111212112221221111212212122111111222222121212211222212222211111111111111111111", "positions_angstrom": [[8.68, 1.998, 12.975], [8.787, 6.107, 14.038], [1.72, 8.411, 11.409], [6.515, 6.683, 12.637], [8.104, 3.283, 13.743], [1.683, 9.349, 5.942], [9.209, 6.791, 9.614], [3.358, 4.165, 8.538], [4.925, 0.256, 5.699], [8.419, 7.992, 10.308], [9.61, 0.079, 6.126], [5.833, 0.377, 8.166], [0.778, 3.056, 13.471], [0.012, 7.313, 8.818], [5.95, 8.423, 5.37], [5.747, 9.278, 8.436], [7.762, 1.653, 9.902], [10.27, 1.816, 13.332], [7.364, 8.308, 6.214], [4.849, 2.528, 10.8], [2.105, 6.207, 7.785], [0.442, 3.93, 12.177], [8.967, 1.576, 5.948], [3.478, 10.039, 19.905], [4.511, 8.769, 7.491], [5.528, 8.863, 9.953], [7.072, 8.589, 7.797], [4.584, 9.181, 5.896], [8.093, 0.07, 9.784], [1.874, 0.264, 12.355], [1.116, 0.447, 8.247], [4.621, 1.772, 12.218], [8.209, 4.13, 6.638], [3.106, 8.949, 5.219], [7.276, 9.542, 11.972], [3.971, 7.448, 15.554], [6.258, 2.167, 10.116], [0.391, 3.864, 14.881], [8.014, 2.541, 6.87], [8.266, 6.064, 8.539], [7.245, 9.858, 13.525], [0.682, 6.831, 7.413], [0.907, 7.991, 6.335], [9.937, 9.742, 11.592], [5.09, 6.359, 15.795], [1.533, 2.036, 8.232], [8.485, 9.481, 10.882], [8.243, 2.182, 8.442], [1.561, 5.19, 10.251], [2.145, 10.183, 7.254], [6.48, 2.259, 6.462], [1.065, 9.906, 11.282], [10.131, 0.107, 7.684], [10.202, 5.732, 6.757], [4.804, 4.082, 11.296], [7.892, 6.78, 6.045], [8.597, 5.654, 6.989], [3.987, 2.076, 7.272], [8.492, 9.428, 5.806], [9.609, 5.797, 10.837], [0.525, 5.35, 11.449], [3.812, 6.406, 9.712], [8.489, 2.034, 11.354], [5.31, 1.259, 6.903], [0.48, 10.253, 5.248], [3.62, 2.011, 9.878], [3.064, 2.584, 8.47], [1.201, 10.415, 9.763], [6.622, 6.733, 15.3], [2.675, 5.5, 9.105], [2.144, 7.524, 12.696], [7.438, 6.97, 13.844], [3.204, 2.524, 16.639], [7.633, 7.207, 19.224], [1.964, 9.51, 21.782], [4.878, 4.168, 18.036], [10.467, 10.497, 17.519], [1.877, 9.722, 17.888], [8.963, 9.51, 21.781], [5.397, 3.416, 19.827], [2.294, 8.389, 16.212], [3.715, 9.184, 23.595], [7.282, 3.579, 16.745], [2.065, 4.679, 17.925], [0.154, 7.524, 19.176], [1.96, 1.537, 21.581], [1.286, 3.011, 16.602], [9.932, 4.036, 17.41], [3.393, 10.139, 15.725], [5.464, 4.258, 21.781], [1.75, 8.249, 14.133], [8.964, 4.262, 21.784], [7.403, 7.462, 17.352], [6.653, 2.067, 19.033], [3.713, 1.491, 23.535], [0.212, 6.743, 23.546], [3.715, 0.123, 22.064], [0.356, 4.868, 19.899], [7.214, 6.742, 23.54], [1.965, 4.262, 21.779], [2.828, 7.364, 18.322], [7.248, 4.426, 19.794], [0.233, 9.118, 16.097], [7.165, 0.243, 18.221], [0.216, 3.932, 23.594], [8.842, 1.334, 17.954], [5.463, 8.037, 23.171], [0.213, 0.125, 22.065], [8.247, 3.294, 18.447], [7.212, 3.932, 23.596], [0.518, 1.304, 16.169], [0.213, 9.185, 23.594], [8.961, 1.538, 21.584], [3.674, 5.013, 20.034], [5.218, 2.987, 16.368], [4.958, 2.261, 14.618], [4.781, 4.852, 15.286], [0.296, 5.919, 17.962], [1.973, 8.724, 19.682], [8.963, 8.038, 23.172], [8.965, 6.789, 21.587], [3.715, 6.742, 23.543], [5.463, 2.786, 23.17], [5.461, 1.537, 21.584], [0.213, 1.492, 23.537], [1.973, 3.58, 19.707], [7.212, 9.183, 23.595], [5.444, 6.501, 17.41], [5.461, 6.785, 21.587], [8.04, 0.71, 13.791], [8.964, 2.786, 23.17], [1.963, 8.039, 23.175], [9.061, 6.472, 16.76], [1.286, 2.073, 18.542], [0.214, 5.377, 22.072], [5.465, 9.508, 21.779], [3.714, 5.375, 22.07], [7.214, 1.491, 23.542], [8.967, 8.506, 19.877], [7.214, 5.374, 22.069], [1.962, 6.789, 21.59], [1.964, 2.787, 23.167], [7.215, 0.125, 22.068], [3.713, 3.933, 23.595], [8.038, 8.518, 14.185], [10.284, 7.507, 14.788], [5.402, 0.984, 17.135], [8.797, 4.382, 15.326], [3.279, 0.903, 18.176], [5.096, 7.147, 11.038], [3.827, 5.77, 18.323], [3.675, 2.384, 19.668], [3.422, 0.772, 13.594], [0.959, 6.351, 12.7], [3.623, 6.966, 12.618], [5.728, 9.912, 14.113], [5.204, 10.044, 15.85], [6.39, 9.199, 16.967], [7.374, 10.009, 19.995], [0.19, 9.949, 19.886], [8.723, 9.214, 17.911], [1.145, 6.635, 16.263], [2.366, 2.766, 13.683], [4.308, 3.8, 13.283]]}, "run_times": ["melt and quench of 2 cells with the learned potential PET-MAD, 64 runs (164 atoms): 2,304 to 6,166 s each on 4 vCPUs (AMD EPYC, Intel Xeon).", "r²SCAN relaxation, 128 runs (164 atoms): 111 to 1,505 s each on 16 vCPUs (AMD EPYC, Intel Xeon).", "HSE06 single point, 4 runs (164 atoms): 470 to 1,416 s each on 16 vCPUs (AMD EPYC, Intel Xeon)."]}